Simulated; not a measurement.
{"formula": "Sc3AgAu", "space_group": "Cmcm", "property": "Mössbauer parameters", "of": {"nucleus": "197Au"}, "method": {"name": "r²SCAN", "program": "dft", "known_error": "Those of linear gold(I) were 11 to 38% too small, and those of square-planar gold(III) up to 1.9 mm/s off, most of all where the measured one is near zero. These runs use the DFT code's usual PAW data, as the ground state did."}, "notes": ["The hyperfine field rests on the calculated magnetic order, leaves out its orbital and dipolar parts, which can be as large, and isn't given as a value. It has hardly been tested at this nucleus, and may be several times off.", "Spin–orbit coupling is left out, which can move the gradients at and beside Au. In our tests it moved some heavy elements' by next to nothing, and Bi's in Bi₂Se₃ by over half.", "The gradients are those of the magnetic state, whose order, uneven filling of the orbitals or slight distortion can give a site a gradient or an asymmetry that the structure's symmetry forbids.", "The line was fitted to shifts from −1.47 to +2.45 mm/s, so one outside that range may be further off.", "The remaining notes are on the crystal's structure and ground state.", "r²SCAN can give a metal moments that are too large, or that the real one lacks, and can choose the wrong order."], "values": {"sites": {"Au": {"isomer_shift_mm_per_s": null, "quadrupole_splitting_mm_per_s": -0.57, "Vzz_1e21_V_per_m2": -5.4, "asymmetry": 0.16, "Vzz_axis": "along b", "contact_hyperfine_field_T": null}}}, "structure": {"cell": {"a": 4.774, "b": 18.134, "c": 4.775}, "sites": [["Sc", "4c", 0, 0.0615, 0.25], ["Sc", "4c", 0, 0.25, 0.25], ["Sc", "4c", 0, 0.4388, 0.25], ["Ag", "4c", 0, 0.6515, 0.25], ["Au", "4c", 0, 0.8445, 0.25]], "relaxed_in": "r²SCAN", "starting_structure": "a calculated one from the Alexandria database"}, "ground_state": {"method": "r²SCAN", "program": "dft", "energy_above_hull_meV_per_atom": 80, "magnetic_order": "antiferromagnetic"}, "notes_on_the_results": {"notes": ["The parameters are for atoms at rest. Velocities are for the γ ray of 77.3 keV. The splitting has the sign of eQVzz, for the ground level's tabulated quadrupole moment Q of +547 mb (Stone, IAEA, INDC(NDS)-0833, 2021).", "At Au the isomer shift comes out as +5.82 mm/s.", "At Au the calculation gives a contact hyperfine field of size 1.9 T.", "By Löwdin's projections in the DFT code, Au's d orbitals hold 9.58 electrons, and dxy + dx²−y² − (dxz + dyz)/2 − dz² is 0.00, with z along the axis of Vzz. These counts move charge from anions to cations, so they compare only between sites with like neighbours, and to about 0.03 electron. A positive imbalance makes Vzz more positive, but uneven p orbitals, which aren't counted, often outweigh it.", "The isomer shift is against a source in Pt, from the density at the nucleus by a straight line that is fitted to the measured shifts of 12 sites. It misses those by nearly a fifth of their range, so the shift isn't given as a value."]}, "run_times": {"this_property": ["r²SCAN single point with electric field gradients (20 atoms, 462 k-points, spin-polarised): 64 s on 16 vCPUs (AMD EPYC).", "r²SCAN single point with electric field gradients on a coarser k-mesh as a check (20 atoms, 224 k-points, spin-polarised): 62 s on 16 vCPUs (Intel Xeon).", "r²SCAN single point (20 atoms, 280 k-points, spin-polarised): 1.9 min on 16 vCPUs (AMD EPYC).", "Together these used 64 vCPU-minutes."]}}